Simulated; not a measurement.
{"formula": "BaRhOF4", "space_group": "Pbcm", "property": "band gap", "method": {"name": "HSE06, without phonons or spin–orbit coupling", "program": "dft", "known_error": "In our one test on a magnet of a 4d or 5d metal HSE06's gap was about 2 eV wider than the measured one, and in 44 magnetic insulators of 3d metals it missed by 0.7 eV on average."}, "notes": ["The least direct gap is taken within one spin.", "An atomic sphere holds only a third to three quarters of a 4d or 5d ion's spin.", "Coordinates of k are in the reciprocal axes of the conventional cell.", "The remaining notes are on the crystal's structure and ground state.", "Without a U, r²SCAN can turn an insulating oxide or halide with moments into a metal.", "r²SCAN can give a metal moments that are too large, or that the real one lacks, and can choose the wrong order."], "caution": "Some of these results are doubtful; see the notes after them.", "structure": {"cell": {"a": 5.227, "b": 13.775, "c": 5.483}, "sites": [["Ba", "4d", 0.236, 0.0928, 0.25], ["Rh", "4d", 0.1946, 0.8242, 0.25], ["O", "4c", 0.9574, 0.25, 0], ["F", "4d", 0.1095, 0.4112, 0.25], ["F", "4d", 0.4852, 0.2548, 0.25], ["F", "8e", 0.3248, 0.5806, 0.5059]], "relaxed_in": "r²SCAN", "starting_structure": "a guess, made by putting other elements into another crystal's structure, and relaxing or resizing it with learned potentials"}, "values": {"band_gap_eV": 0.77, "gap_type": "indirect", "valence_top_at": "zone-boundary point k = (0.5, 0, 0)", "conduction_bottom_at": "Γ", "least_direct_gap_eV": 0.83, "least_direct_gap_at": "Γ", "sizes_of_the_largest_moments_within_atomic_spheres_μB": {"Rh": 0.5, "O": 0.3}}, "ground_state": {"method": "r²SCAN", "program": "dft", "energy_above_hull_meV_per_atom": 0, "band_gap_eV": 0.0, "magnetic_order": "ferromagnetic", "kind_of_order_is_decided_in_this_method": false}, "notes_on_the_results": {"notes": ["Both edges belong to the minority spin.", "HSE06's state is the lower of two that were found with the d or f orbitals filled differently, by 2 meV per atom.", "The structure was relaxed as a metal's, since r²SCAN leaves it no gap.", "The remaining notes are on the crystal's structure and ground state.", "The magnetic order is undecided, since the lowest states are too close to rank with confidence.", "The ground state's Fermi level lies about 1.1 eV below a gap of about 1.1 eV, with 4 holes between them for every 28 atoms.", "The ground state leaves out spin–orbit coupling, which is strong on Rh, and can change or remove the moments, and with them the order and any gap."]}, "run_times": {"this_property": ["HSE06 single point with band energies (28 atoms, 36 k-points, bands at 8 k-points, spin-polarised): 4.6 min on 16 vCPUs (AMD EPYC).", "PBEsol+U single point, 6 runs (28 atoms, 8 k-points, spin-polarised): 15 to 26 s each on 4 vCPUs (AMD EPYC), summing to 2.1 min.", "PBEsol+U search for the lowest filling of the orbitals (28 atoms, 8 k-points, spin-polarised, light settings): 4.4 min on 4 vCPUs (AMD EPYC).", "HSE06 single point with band energies, 2 runs (28 atoms, 36 k-points, spin-polarised): 8.1 min (bands at 7 k-points) and 8.6 min (bands at 8 k-points) on 32 vCPUs (AMD EPYC).", "Together these used 11 vCPU-hours."]}}